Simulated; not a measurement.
{"formula": "Li2(N2H4)(BH4)2", "space_group": "P2_12_12_1", "property": "electric field gradients and quadrupole couplings", "method": {"name": "r²SCAN+rVV10", "program": "dft", "known_error": "In our tests on 74 crystals, 83 quadrupole couplings of various elements lay typically 10% from the measured ones, and within 25% four times in five, though small ones can be far off."}, "notes": ["The gradients are for atoms at rest. Vzz is the tensor's principal value of largest size. A coupling is the size of eQVzz/h, for the isotope's tabulated quadrupole moment Q (Stone, IAEA, INDC(NDS)-0833, 2021). A site's number counts its element's sites in the structure's order.", "Our tests had no ²H, and no ¹⁴N in a molecule. Where water or a CH₃, NH₃ or NH₄ group turns, a measured coupling is an average, and can be far smaller.", "The remaining notes are on the crystal's structure and ground state.", "The gap in r²SCAN+rVV10 is typically 20 to 30% too narrow, by our tests."], "caution": "Some of these results are doubtful; see the notes after them.", "values": {"sites": {"Li1": {"Vzz_1e21_V_per_m2": -0.182, "asymmetry": 0.41, "isotope": "7Li", "quadrupole_coupling_size_MHz": 0.176, "highest_NQR_line_MHz": 0.091}, "Li2": {"Vzz_1e21_V_per_m2": -0.194, "asymmetry": 0.2, "isotope": "7Li", "quadrupole_coupling_size_MHz": 0.188, "highest_NQR_line_MHz": 0.095}, "B1": {"Vzz_1e21_V_per_m2": -0.28, "asymmetry": 0.29, "Vzz_axis": "towards a neighbouring H", "isotope": "11B", "quadrupole_coupling_size_MHz": 0.279, "highest_NQR_line_MHz": 0.141}, "B2": {"Vzz_1e21_V_per_m2": -0.121, "asymmetry": 0.57, "Vzz_axis": "at 24° to the line to its nearest atom, an H", "isotope": "11B", "quadrupole_coupling_size_MHz": 0.118, "highest_NQR_line_MHz": 0.062}, "N1": {"Vzz_1e21_V_per_m2": -10.2, "asymmetry": 0.79, "isotope": "14N", "quadrupole_coupling_size_MHz": 5.06, "highest_NQR_line_MHz": 4.79}, "N2": {"Vzz_1e21_V_per_m2": -10.4, "asymmetry": 0.8, "isotope": "14N", "quadrupole_coupling_size_MHz": 5.15, "highest_NQR_line_MHz": 4.9}, "H1": {"Vzz_1e21_V_per_m2": 1.71, "asymmetry": 0.05, "isotope": "2H", "quadrupole_coupling_size_MHz": 0.118, "highest_NQR_line_MHz": 0.09}, "H2": {"Vzz_1e21_V_per_m2": 1.72, "asymmetry": 0.04, "isotope": "2H", "quadrupole_coupling_size_MHz": 0.119, "highest_NQR_line_MHz": 0.09}, "H3": {"Vzz_1e21_V_per_m2": 1.87, "asymmetry": 0.02, "isotope": "2H", "quadrupole_coupling_size_MHz": 0.129, "highest_NQR_line_MHz": 0.098}, "H4": {"Vzz_1e21_V_per_m2": 1.75, "asymmetry": 0.03, "isotope": "2H", "quadrupole_coupling_size_MHz": 0.121, "highest_NQR_line_MHz": 0.091}, "H5": {"Vzz_1e21_V_per_m2": 3.31, "asymmetry": 0.14, "isotope": "2H", "quadrupole_coupling_size_MHz": 0.229, "highest_NQR_line_MHz": 0.18}, "H6": {"Vzz_1e21_V_per_m2": 3.31, "asymmetry": 0.16, "isotope": "2H", "quadrupole_coupling_size_MHz": 0.229, "highest_NQR_line_MHz": 0.181}, "H7": {"Vzz_1e21_V_per_m2": 1.74, "asymmetry": 0.09, "isotope": "2H", "quadrupole_coupling_size_MHz": 0.12, "highest_NQR_line_MHz": 0.093}, "H8": {"Vzz_1e21_V_per_m2": 1.72, "asymmetry": 0.19, "isotope": "2H", "quadrupole_coupling_size_MHz": 0.119, "highest_NQR_line_MHz": 0.094}, "H9": {"Vzz_1e21_V_per_m2": 3.44, "asymmetry": 0.13, "isotope": "2H", "quadrupole_coupling_size_MHz": 0.238, "highest_NQR_line_MHz": 0.186}, "H10": {"Vzz_1e21_V_per_m2": 1.76, "asymmetry": 0.19, "isotope": "2H", "quadrupole_coupling_size_MHz": 0.122, "highest_NQR_line_MHz": 0.097}, "H11": {"Vzz_1e21_V_per_m2": 1.76, "asymmetry": 0.13, "isotope": "2H", "quadrupole_coupling_size_MHz": 0.121, "highest_NQR_line_MHz": 0.095}, "H12": {"Vzz_1e21_V_per_m2": 3.35, "asymmetry": 0.15, "isotope": "2H", "quadrupole_coupling_size_MHz": 0.231, "highest_NQR_line_MHz": 0.182}}}, "structure": {"cell": {"a": 6.72, "b": 7.398, "c": 11.429}, "sites": [["Li", "4a", 0.2505, 0.0928, 0.2324], ["Li", "4a", 0.2384, 0.5822, 0.2572], ["B", "4a", -0.005, 0.9394, 0.8905], ["B", "4a", 0.0038, 0.8449, 0.2798], ["N", "4a", 0.0854, 0.963, 0.584], ["N", "4a", 0.1154, 0.392, 0.9125], ["H", "4a", -0.0073, 0.0445, 0.8072], ["H", "4a", 0.0068, 0.9869, 0.3345], ["H", "4a", 0.0241, 0.0216, 0.9808], ["H", "4a", -0.0006, 0.7211, 0.3502], ["H", "4a", 0.0718, 0.0998, 0.592], ["H", "4a", 0.1009, 0.2561, 0.9244], ["H", "4a", 0.1657, 0.3624, 0.6013], ["H", "4a", 0.1405, 0.3388, 0.285], ["H", "4a", 0.1442, 0.9441, 0.5027], ["H", "4a", 0.1502, 0.8339, 0.2172], ["H", "4a", 0.1253, 0.8253, 0.878], ["H", "4a", 0.195, 0.4396, 0.9821]], "relaxed_in": "r²SCAN+rVV10", "starting_structure": "a measured one from the Crystallography Open Database"}, "ground_state": {"method": "r²SCAN+rVV10", "program": "dft", "energy_above_hull_meV_per_atom": 121, "magnetic_order": "none"}, "notes_on_the_results": {"notes": ["By Löwdin's projections, B1's p orbital along the axis of Vzz holds 1.00 electrons, and the two across it 0.94 each on average; B2's p orbital along the axis of Vzz holds 0.97 electrons, and the two across it 0.98 each on average. These counts move charge from anions to cations, so they compare only between sites with like neighbours, and to about 0.03 electron. In our tests an imbalance of under 0.2 electron followed the gradient poorly.", "Where the asymmetry is near 1, Vzz's sign and axis say little.", "The remaining notes are on the crystal's structure and ground state.", "The crystal's relaxation moved far from the starting structure.", "Its volume ends 10% smaller than in the measured structure from which it began. The calculation leaves out thermal and zero-point expansion."]}, "run_times": {"this_property": ["r²SCAN+rVV10 single point with electric field gradients (72 atoms, 90 k-points): 23 s on 16 vCPUs (AMD EPYC).", "r²SCAN+rVV10 single point (72 atoms, 90 k-points): 31 s on 16 vCPUs (Intel Xeon).", "Together these used 14 vCPU-minutes."]}}